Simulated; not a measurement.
{"formula": "Li2Pt3B", "space_group": "P4_332", "property": "sound speeds, the Debye temperature, and rough estimates of the thermal conductivity", "method": {"name": "Christoffel's equation for sound, starting from the crystal as relaxed in PBE", "program": "dft", "in_general": "The elastic constants, from strained cells in the ground state's own method, give the speeds and the Debye temperature. Cahill's model gives the conductivity of a glass, and Slack's formula a rough one for the crystal, with no scattering calculated and the anharmonicity guessed from Poisson's ratio. In our test on 51 measured crystals, with r²SCAN's elastic constants, Slack's was typically off by a factor of 2.6, either way. The ground state's own program gives the stresses. Our own scripts fit the elastic constants to them, and apply the published formulas."}, "structure": {"cell": {"a": 6.831}, "sites": [["Li", "8c", 0.4458, 0.4458, 0.4458], ["Pt", "12d", 0.125, 0.6896, 0.5604], ["B", "4a", 0.125, 0.125, 0.125]], "relaxed_in": "PBE", "starting_structure": "a measured one from the Crystallography Open Database"}, "values": {"longitudinal_sound_speed_of_a_polycrystal_in_km/s": null, "shear_sound_speed_of_a_polycrystal_in_km/s": null, "Debye_mean_of_the_sound_speeds_in_km/s": null, "highest_sound_speed_in_any_direction_in_km/s": null, "lowest_sound_speed_in_any_direction_in_km/s": null, "acoustic_impedance_of_a_polycrystal_in_MRayl": null, "Debye_temperature_from_the_elastic_constants_in_K": null, "least_lattice_thermal_conductivity_at_300_K_by_Cahill's_model_in_W/(m_K)": null, "lattice_thermal_conductivity_at_300_K_by_Slack's_formula_in_W/(m_K)": null}, "notes_on_the_results": {"notes": ["Sound, from the elastic constants by the DFT code's PBE: not settled. Two cells with opposite strains lie on average 6.12 meV per atom lower than they would if their stress were linear in the strain, so the stresses give no reliable elastic constants. That happens where a strain of that size tips the atoms towards another arrangement."]}, "run_times": {"this_calculation": ["PBE relaxation in a fixed cell for the elastic constants, 3 runs (24 atoms, 10×10×10 k-mesh): from 37 s (2 steps) to 16 min (15 steps) on 16 vCPUs, summing to 24 min.", "PBE single point for the elastic constants (24 atoms, 10×10×10 k-mesh): 23 s on 16 vCPUs (Intel Xeon).", "Together these used 6.6 vCPU-hours."]}}